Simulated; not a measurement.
{"formula": "EuI2·2H2O", "space_group": "C2/c", "property": "magnetic ordering temperature, exchange couplings and magnons", "method": {"name": "r²SCAN+U (U = 5.4 eV on Eu) linear response, with a classical Monte Carlo", "program": "The DFT code and UppASD 6.0.2", "known_error": "It gave 0.5 to 2.9 times the measured one, and came within a quarter for none."}, "notes": ["These values belong to the calculated collinear order, which may well not be the real one, and another order would have others.", "The spins are turned slightly, with all the electrons free to relax, and the energy is mapped on E = −Σ J e·e over pairs of unit vectors, so a positive J favours parallel spins.", "The model leaves out anisotropy, which can hold a collinear order against a small gain.", "The Curie–Weiss temperature is much rougher than an ordering temperature, and can have the wrong sign where couplings compete.", "A coupling's neighbours are the number of such pairs that an atom of its first site has, on average.", "With the same couplings, quantum spins S would have mean-field and Curie–Weiss temperatures (S + 1)/S times as large as these classical ones.", "The model leaves out the spins' dipolar energy, which matters where they order at a few kelvin.", "With a U the couplings and magnons may still be too strong. Classical spins order too low, which can hide that in the temperature.", "The values leave out spin–orbit coupling.", "The remaining notes are on the crystal's structure and ground state.", "r²SCAN can make the volume of a compound of divalent Eu 5% too small.", "r²SCAN puts europium's filled 4f states too high, so the real gap may be much wider than r²SCAN's.", "With spin–orbit coupling a gap in r²SCAN is usually too narrow, so it needn't be nearer the real one than the gap without.", "r²SCAN can choose the wrong magnetic order, or give one to a crystal that really has none."], "caution": "Some of these results are doubtful; see the notes after them.", "values": {"curie_temperature_K": null, "mean_field_temperature_K": null, "curie_weiss_temperature_K": -1.8, "model_keeps_the_order": false, "magnon_bandwidth_meV": null, "mean_spins_with_what_they_induce_μB": {"Eu": 7.0}, "chief_couplings": [{"pair": "Eu–Eu", "distance_Å": 4.45, "neighbours": 2, "J_meV": 0.01}, {"pair": "Eu–Eu", "distance_Å": 6.33, "neighbours": 4, "J_meV": -0.12}, {"pair": "Eu–Eu", "distance_Å": 6.64, "neighbours": 2, "J_meV": 0.01}]}, "structure": {"cell": {"a": 10.207, "b": 7.496, "c": 8.435, "beta": 96.83}, "sites": [["Eu", "4e", 0, 0.0957, 0.25], ["O", "8f", 0.0146, 0.1918, 0.9452], ["H", "8f", 0.0658, 0.2592, 0.5869], ["H", "8f", 0.0852, 0.2772, 0.9309], ["I", "8f", 0.1994, 0.4566, 0.3162]], "relaxed_in": "r²SCAN", "starting_structure": "a guess, made by putting other elements into another crystal's structure, and relaxing or resizing it with learned potentials"}, "ground_state": {"method": "r²SCAN", "program": "dft", "energy_above_hull_meV_per_atom": 0, "magnetic_order": "ferromagnetic", "kind_of_order_is_decided_in_this_method": false}, "notes_on_the_results": {"notes": ["Europium's couplings are weak, so they can be sensitive to the PAW data, to the U, and to the orbitals on which that acts, which here are orthogonalised pseudo-atomic ones.", "In this calculation it is an insulator.", "All of one atom's couplings add up to: Eu −0.46 meV. The model fades them out between 7 and 14 Å, and each sum is of the faded ones, though the chief couplings are given whole.", "Cooled in UppASD, the model ends in another collinear order, 0.48 meV per spin below this order. In that state the Eu–Eu pairs at 4.45 Å that are parallel in this order have a mean cosine of −1.00, and the Eu–Eu pairs at 6.33 Å that are parallel in this order have a mean cosine of −1.00.", "In a classical Monte Carlo (UppASD) the cooled state orders at 1.1 K, against 1.9 K in mean field. Since that state isn't the collinear order that was calculated, neither of its temperatures is given as a value. Couplings from small turns may not hold so far from the calculated order, so they suggest only that turning some spins would lower it.", "The response is on a k-mesh of 75 points, with a smearing of 0.05 eV.", "The remaining notes are on the crystal's structure and ground state.", "The magnetic order is undecided, since the lowest states are too close to rank with confidence.", "The gap depends on the order: in r²SCAN and on the same k-points, another state, with opposed spins and no net moment, has a gap that is 0.11 eV wider."]}, "run_times": {"this_property": ["r²SCAN+U single point (18 atoms, 48 k-points, spin-polarised, light settings): 8 s on 16 vCPUs (Intel Xeon).", "r²SCAN+U single point with exchange couplings (18 atoms, 75 k-points, spin-polarised): 2.9 min on 8 vCPUs (Intel Xeon).", "UppASD, classical Heisenberg Monte Carlo temperature scan with the model's ground state (2 spins and 66 couplings per cell, supercells of some thousands of spins): 3.8 min on 2 vCPUs (Intel Xeon).", "Together these used 33 vCPU-minutes."]}}